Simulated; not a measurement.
{"formula": "BaTm2CuO5", "space_group": "Pnma", "property": "the electronic and static permittivities, Born charges and optical vibrations at Γ", "method": {"name": "the dielectric response, starting from the crystal as relaxed in revPBE+D3", "program": "our DFT code", "run_in": "revPBE+D3", "as_run": ["Our DFT code calculated the response to a field and the vibrations at Γ by perturbation theory in revPBE+D3, for the relaxed crystal, in its magnetic order and averaged over that order's domains."], "by_quantity": ["birefringence: revPBE+D3, of the electrons alone, at long wavelengths; in size", "refractive index: revPBE+D3, of the electrons alone, at long wavelengths"], "in_general": "Perturbation theory gives the electronic permittivity and, except in most magnets, the Born charges. Where it can't take the ground state's functional, another stands in. Harmonic vibrations give the ions' part. Against measurements, r²SCAN's electronic permittivity was typically 5% off (HSE06's 2%), at worst 31% high or 66% low, and the top frequency 3%. Across 120 crystals, r²SCAN's static permittivity was typically 4% off below 20, and 21% above. Our DFT code gives the electrons' response and force constants. A repeat uses VASP. Our own scripts take slopes where runs give only forces or Berry phases, impose symmetry and sum rules, find the modes, and apply Gonze and Lee's formulas.", "caveats": ["In our tests r²SCAN's ε∞ was 7% above measurement in GaAs, but 29% in Cu₂O, whose band edge has d states.", "Our PAW files hold the 4f electrons of Tm in the core, as those of a trivalent ion, so its 4f moments and levels are left out unless a method treats that shell by name."]}, "notes": ["Our DFT code calculated the response to a field and the vibrations at Γ by perturbation theory in revPBE+D3, for the relaxed crystal, in its magnetic order and averaged over that order's domains."], "caution": "Some of these results are doubtful; see the notes after them.", "structure": {"cell": {"a": 12.032, "b": 5.608, "c": 7.061}, "sites": [["Ba", "4c", 0.0951, 0.25, 0.0711], ["Tm", "4c", 0.2123, 0.25, 0.6161], ["Tm", "4c", 0.426, 0.25, 0.898], ["Cu", "4c", 0.3389, 0.25, 0.2834], ["O", "4c", 0.3996, 0.25, 0.585], ["O", "8d", 0.067, 0.5038, 0.6625], ["O", "8d", 0.2269, 0.0018, 0.3592]], "relaxed_in": "revPBE+D3", "starting_structure": "a calculated one from the Materials Project"}, "values": {"electronic_permittivity": 6.32, "static_permittivity": 20.0, "refractive_index": 2.515, "birefringence": 0.513, "lowest_optical_vibration_at_Γ_in_cm⁻¹": 62, "highest_vibration_at_Γ_without_the_longitudinal_shift_in_cm⁻¹": 601, "highest_vibration_at_Γ_with_the_longitudinal_shift_in_cm⁻¹": 603}, "notes_on_the_results": {"notes": ["Electronic permittivity ε∞, with the ions held: 6.86 along a, 7.31 along b and 4.80 along c, with a mean of 6.32. Well below the gap and above the vibrations, the mean gives a refractive index of 2.515, and the birefringence is 0.513. In revPBE+D3, whose gaps are usually too narrow, the least direct gap is only 0.88 eV, so the index and the figures that follow from it may be too large. In our tests r²SCAN's ε∞ was 7% above measurement in GaAs, but 29% in Cu₂O, whose band edge has d states.", "Born charges in e, as means over directions, with their range over an element's sites: Ba +2.86, Tm +3.64 to +4.14, Cu +1.50, O −2.63 to −2.36.", "Static permittivity, with the ions free and the cell held: 19.4 along a, 20.9 along b and 19.6 along c, with a mean of 20.0. Of the 13.7 that the ions add to the mean, 2.19 comes from the vibration at 261 cm⁻¹ (kinetic energy 78% O and 17% Tm), 1.76 from that at 199 cm⁻¹ (46% O, 34% Cu and 20% Tm) and 1.36 from that at 97 cm⁻¹ (74% Ba and 16% Tm). The lowest vibration that adds 0.1 or more is at 92 cm⁻¹ (53% Ba and 42% Tm), and adds 0.16. The polar vibrations' mean frequency, weighted by what each adds and taken over inverse squares, is 171 cm⁻¹.", "Optical vibrations at Γ, without the longitudinal shift, run from 62 to 601 cm⁻¹, and number 105. The lowest one's kinetic energy is 59% Tm, 18% Ba, 14% O and 10% Cu, and the highest one's 100% O. With the field that a long polar wave brings, the highest frequency in any direction is 603 cm⁻¹."], "on_the_method": {"caveats": ["In revPBE+D3, whose gaps are usually too narrow, the least direct gap is only 0.88 eV, so the index and the figures that follow from it may be too large."]}}, "run_times": {"this_calculation": ["Our DFT code, revPBE+D3 DFPT Γ-point phonons, permittivity and Born charges with their ground state (72 atoms, 32 k-points, 144-point k-mesh for the field's response in a reduced basis, spin-polarised): 11 h on 32 vCPUs (AMD EPYC)."]}}